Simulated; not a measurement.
{"formula": "BaBiMgF7", "space_group": "P2_1/c", "property": "band gap", "method": {"name": "HSE06, without phonons or spin–orbit coupling, but for the values that name the coupling", "program": "dft", "known_error": "In our tests on 56 compounds of Tl, Pb or Bi, HSE06 without spin–orbit coupling missed the measured gap by 0.5 eV on average, and was usually too wide."}, "notes": ["HSE06's band edges were sought on its k-mesh, at points where the ground state's bands lie at or near their edges, and where its own levels pointed to a narrower gap. So a place that symmetry doesn't fix is usually taken from those bands, and is only rough.", "The change that spin–orbit coupling makes to the gap is from HSE06 made self-consistent with it.", "HSE06's band edges weren't searched for again with the coupling, so its gap with that may really be narrower.", "In our tests on 16 gaps under 4 eV, HSE06 with the coupling was 0.2 eV narrower than measured on average, and it can be 1 eV narrower in an ionic crystal.", "Coordinates of k are in the reciprocal axes of the conventional cell."], "caution": "The crystal's structure or ground state is in some doubt; see the notes after the results.", "values": {"band_gap_eV": 6.86, "gap_type": "indirect", "valence_top_at": "zone-boundary point k = (0.5, 0, 0)", "conduction_bottom_at": "zone-boundary point k = (0.5, 0.5, 0)", "least_direct_gap_eV": 6.94, "least_direct_gap_at": "near k = (0.5, 0.22, 0)", "band_gap_with_spin_orbit_eV": 5.91, "gap_type_with_spin_orbit": "indirect, but nearly direct", "least_direct_gap_with_spin_orbit_eV": 5.92}, "structure": {"cell": {"a": 5.595, "b": 10.859, "c": 9.663, "beta": 93.56}, "sites": [["Ba", "4e", 0.247, 0.155, 0.0262], ["Bi", "4e", 0.2745, 0.5785, 0.1382], ["Mg", "4e", 0.2067, 0.6483, 0.7937], ["F", "4e", 0.0037, 0.7096, 0.2268], ["F", "4e", 0.077, 0.1128, 0.5914], ["F", "4e", 0.0922, 0.551, 0.6383], ["F", "4e", 0.3178, 0.7292, 0.9707], ["F", "4e", 0.3535, 0.0016, 0.3845], ["F", "4e", 0.3948, 0.5198, 0.35], ["F", "4e", 0.478, 0.7492, 0.2254]], "relaxed_in": "r²SCAN", "starting_structure": "a calculated one from the Alexandria database"}, "ground_state": {"method": "r²SCAN", "program": "dft", "energy_above_hull_meV_per_atom": 43, "band_gap_eV": 5.92, "band_gap_with_spin_orbit_eV": 4.98, "magnetic_order": "none"}, "notes_on_the_results": {"notes": ["At their nearest, the two edges' k-points lie 0.29 Å⁻¹ apart.", "The remaining notes are on the crystal's structure and ground state.", "The ground state's band edges weren't searched for again with spin–orbit coupling, so its gap with that may be too wide."]}, "run_times": {"this_property": ["HSE06 single point with band energies, 2 runs (40 atoms, 12 k-points): 45 s (bands at 3 k-points) and 48 s (bands at 7 k-points) on 16 vCPUs (AMD EPYC).", "HSE06+SOC single point with band energies (40 atoms, 12 k-points, bands at 3 k-points): 3.2 min on 32 vCPUs (AMD EPYC).", "Together these used 2.1 vCPU-hours."]}}